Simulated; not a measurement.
{"formula": "BaAsSe2", "space_group": "C2", "property": "Pockels effect", "method": {"name": "r²SCAN perturbation theory for χ⁽²⁾, the Raman tensors and the Born charges, and r²SCAN+rVV10 finite displacements for the vibrations at Γ, in a clamped cell at 0 K and at low optical frequency", "program": "The DFT code, with our own scripts for combining those by Veithen, Gonze and Ghosez's formula", "known_error": "In our tests on three crystals whose gaps in r²SCAN are under 1.5 eV, CdSe's r was 0.9 times the measured one, GaAs's 1.4 times, and CuCl's had the wrong sign."}, "notes": ["r is in Voigt's notation, with x along a, y along b and z normal to both. Symmetry gives the entries that aren't listed, and all change sign in the inverted crystal.", "Each largest value is over all polarisations of the light and directions of the field. The field's sense, which isn't given, is the one that makes r positive, and its parts' signs follow that.", "A field E changes the refractive index n by −n³rE/2.", "The electrons' and the ions' parts are given for the six largest entries only.", "The remaining notes are on the crystal's structure and ground state.", "The gap in r²SCAN+rVV10 is typically 20 to 30% too narrow, by our tests."], "values": {"largest_r_pm_per_V": 2.83, "largest_n3r_pm_per_V": 45.7, "largest_n3r_over_the_permittivity_along_the_field_pm_per_V": 3.35, "of_the_largest_r": {"light_polarised": "at θ = 50° from z and φ = 103° from x", "field": "at θ = 69° from z and φ = −157° from x", "electrons_part_pm_per_V": 1.78, "ions_part_pm_per_V": 1.05, "clamped_permittivity_along_the_field": 18.2, "vibrations_that_give_most": [{"frequency_cm-1": 108, "part_pm_per_V": 0.89, "kinetic_energy": "69% on Se, 16% on Ba and 15% on As"}, {"frequency_cm-1": 67, "part_pm_per_V": -0.65, "kinetic_energy": "62% on Ba, 26% on Se and 12% on As"}]}, "of_the_largest_n3r": {"light_polarised": "at θ = 62° from z and φ = 138° from x", "field": "at θ = 81° from z and φ = 173° from x", "refractive_index": 2.675, "r_pm_per_V": 2.39, "electrons_part_pm_per_V": 3.48, "ions_part_pm_per_V": -1.1, "vibrations_that_give_most": [{"frequency_cm-1": 67, "part_pm_per_V": -2.91, "kinetic_energy": "62% on Ba, 26% on Se and 12% on As"}, {"frequency_cm-1": 108, "part_pm_per_V": 2.21, "kinetic_energy": "69% on Se, 16% on Ba and 15% on As"}]}, "of_the_largest_n3r_over_the_permittivity": {"light_polarised": "at θ = 66° from z and φ = 180° from x", "field": "along b", "refractive_index": 2.952, "r_pm_per_V": 1.43, "electrons_part_pm_per_V": 2.37, "ions_part_pm_per_V": -0.94, "clamped_permittivity_along_the_field": 11.0, "vibrations_that_give_most": [{"frequency_cm-1": 157, "part_pm_per_V": -2.06, "kinetic_energy": "78% on Se and 19% on Ba"}, {"frequency_cm-1": 125, "part_pm_per_V": 1.96, "kinetic_energy": "69% on Se, 21% on As and 10% on Ba"}]}, "r_pm_per_V": {"r41": -2.14, "r22": -1.78, "r61": 1.47, "r52": -1.41, "r43": 1.15, "r32": -0.9, "r12": 0.63, "r63": 0.36}, "electrons_parts_pm_per_V": {"r41": -1.18, "r22": -0.37, "r61": 3.39, "r52": -0.76, "r43": 0.01, "r32": -0.03}, "ions_parts_pm_per_V": {"r41": -0.96, "r22": -1.41, "r61": -1.91, "r52": -0.65, "r43": 1.14, "r32": -0.87}, "refractive_indices_for_light_polarised": {"at θ = 5° from z and φ = 0° from x": 2.408, "along b": 2.448, "at θ = 85° from z and φ = 180° from x": 3.049}}, "structure": {"cell": {"a": 12.463, "b": 6.481, "c": 6.125, "beta": 91.24}, "sites": [["Ba", "4c", 0.1818, 0, 0.2499], ["As", "4c", 0.0172, 0.5357, 0.6987], ["Se", "4c", 0.0799, 0.879, 0.7483], ["Se", "4c", 0.1743, 0.5029, 0.2437]], "relaxed_in": "r²SCAN+rVV10", "starting_structure": "a calculated one from the Alexandria database"}, "ground_state": {"method": "r²SCAN+rVV10", "program": "dft", "energy_above_hull_meV_per_atom": 77, "magnetic_order": "none"}, "notes_on_the_results": {"notes": ["The electrons' response keeps r²SCAN's own gap, which is about 1.5 eV on its k-mesh, though a mesh can miss the band edges. The cell is clamped, as above its acoustic resonances, so the part that a piezoelectric strain adds is left out.", "An assumed error of 0.06 eV/Å² in the force constants could change the r in the largest n³r by about 0.31 pm/V.", "An assumed error of 0.06 eV/Å² in the force constants could change the r in the largest n³r over the permittivity by about 0.15 pm/V."]}, "run_times": {"this_property": ["r²SCAN DFPT Raman tensors and χ⁽²⁾ with their ground state (8 atoms, 4×4×4 k-mesh, 7×7×7 k-mesh for the density and further k-points of its own for the field's response): 8.0 min on 16 vCPUs (Intel Xeon).", "r²SCAN+rVV10 finite-difference Γ-point phonons with their ground state (8 atoms, 72 k-points): 74 s on 16 vCPUs (AMD EPYC).", "r²SCAN DFPT permittivity and Born charges with their ground state (8 atoms, 72 k-points, 8×8×8 k-mesh for the density and further k-points of its own for the field's response): 2.8 min on 16 vCPUs (AMD EPYC).", "Together these used 3.2 vCPU-hours."]}}